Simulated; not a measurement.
{"formula": "HgTe", "space_group": "F-43m", "property": "the elastic constants, and the bulk, shear and Young's moduli", "method": {"name": "small strains, starting from the crystal as relaxed in PBE", "program": "our DFT code", "run_in": "PBE", "as_run": ["Our DFT code strained the relaxed crystal, in PBE."], "in_general": "The cell is strained slightly along each independent direction, its atoms are relaxed, and the elastic constants are read from the stresses, in the ground state's own method and magnetic order. The moduli are Hill's means for a dense polycrystal at 0 K. They say how a perfect crystal gives at first, and nothing of when it yields or breaks. Our DFT code, VASP or ABINIT gives the forces and stresses, and our own scripts fit the constants to them. Outside our DFT code they also relax the atoms, and they correct VASP's stress for its cutoff."}, "notes": ["Our DFT code strained the relaxed crystal, in PBE."], "structure": {"cell": {"a": 6.65}, "sites": [["Hg", "4a", 0, 0, 0], ["Te", "4c", 0.25, 0.25, 0.25]], "relaxed_in": "PBE", "starting_structure": "a measured one from the Crystallography Open Database"}, "values": {"bulk_modulus_in_GPa": 34, "shear_modulus_in_GPa": 13, "Young's_modulus_in_GPa": 35}, "notes_on_the_results": {"notes": ["Elastic constants in GPa (atoms relaxed under strains of about 2%): C₁₁ = 44.0, C₁₂ = 29.3, C₄₄ = 19.3.", "A polycrystal, by Hill's mean: bulk modulus 34.2 GPa, shear modulus 13.1 GPa, Young's modulus 34.9 GPa, Poisson's ratio 0.33."]}, "run_times": {"this_calculation": ["Our DFT code, PBE relaxation in a fixed cell for the elastic constants, 2 runs (2 atoms, 18×18×18 k-mesh): 21 s (3 steps) and 35 s (2 steps) on 16 vCPUs (Intel Xeon)."]}}